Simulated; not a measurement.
{"formula": "EuRuB4", "space_group": "Pbam", "property": "orbital make-up of the electronic states", "method": {"name": "r²SCAN, with Löwdin's projections of the states", "program": "our DFT code", "known_error": "In our tests on 61 crystals, our DFT code and VASP agreed within 0.05 eV on a centre and 1 point on a share nine times in ten, but another choice of orbitals often changes a share by 10 to 60% of itself, and typically moves a centre by 0.1 eV, or by 0.3 for an early metal's d and 0.7 for a metal's p."}, "notes": ["Our DFT code projects the states on free atoms' orbitals, made orthogonal by Löwdin's method, and our own script averages over energy, so counts and shares are approximate.", "A shell's centre is the mean energy of the middle 80% of its filled states, over all its element's atoms, and its marks are the means around their 10% and 90% points. Its count includes its share of the bonds, so a formally empty shell has one too.", "Energies are from the Fermi level, and states are counted down to −12 eV, or −17 for Eu 5d and B 2p. A shell may have gaps between its marks, so its centre is a mean and needn't be a level. Weight in a distant band can pull a mark far out, and the centre too.", "Densities of states are of both spins, and are converged to about 5%, except beside narrow peaks and in dips. Those at the Fermi level are averaged over about 0.1 eV, so beside a steep edge they take in its tail.", "The rest of the states lies in shells that aren't named, such as most elements' outer s, or in no orbital, as between the atoms. Most metals' empty p shells aren't projected on, so their neighbours' counts and shares take in part of that weight.", "The d shell of Eu is wide enough to take in part of the neighbours' states, so its weight in the filled states and at the Fermi level can be too high.", "These states are calculated without spin–orbit coupling, which would split Eu 4f.", "The remaining notes are on the crystal's structure and ground state.", "r²SCAN puts Eu's filled 4f levels too high, which narrows the gap of a compound of divalent Eu or closes it, and its volume can be 5% too small. It also binds trivalent Eu too weakly, by about 0.6 eV for each Eu atom beyond its usual error, in our test against measurement.", "r²SCAN can choose the wrong magnetic order in a metal."], "caution": "The crystal's structure or ground state is in some doubt; see the notes after the results.", "values": {"filled_shells": {"Eu 5d": {"electrons_per_atom": 1.9, "centre_eV": -4.28, "lower_mark_eV": -10.0, "upper_mark_eV": -1.0}, "Eu 4f": {"electrons_per_atom": 6.6, "centre_eV": -0.54, "lower_mark_eV": -1.0, "upper_mark_eV": -0.2}, "Ru 4d": {"electrons_per_atom": 6.9, "centre_eV": -3.06, "lower_mark_eV": -6.6, "upper_mark_eV": -0.8}, "B 2p": {"electrons_per_atom": 2.4, "centre_eV": -4.13, "lower_mark_eV": -8.9, "upper_mark_eV": -1.4}}, "states_at_the_fermi_level_per_eV_per_atom": 0.43, "mean_states_per_eV_per_atom_in_ranges_from_the_fermi_level": {"−1.5 to 0 eV": 1.0, "−0.3 to 0 eV": 0.81, "0 to 0.3 eV": 0.32, "0 to 1.5 eV": 0.27}, "shares_at_the_fermi_level_percent": {"Eu 4f": 59, "Ru 4d": 21, "B 2p": 14, "Eu 5d": 4, "the rest": 2}, "states_at_the_fermi_level_per_eV_per_atom_of_its_element": {"Eu 5d": 0.11, "Eu 4f": 1.51, "Ru 4d": 0.54, "B 2p": 0.091}}, "structure": {"cell": {"a": 6.016, "b": 11.653, "c": 3.578}, "sites": [["Eu", "4g", 0.1272, 0.1504, 0], ["Ru", "4g", 0.1356, 0.4108, 0], ["B", "4h", 0.0247, 0.6899, 0.5], ["B", "4h", 0.1115, 0.5461, 0.5], ["B", "4h", 0.1387, 0.9688, 0.5], ["B", "4h", 0.2165, 0.8159, 0.5]], "relaxed_in": "r²SCAN", "starting_structure": "a calculated one from the Materials Project"}, "ground_state": {"method": "r²SCAN", "program": "our DFT code", "energy_above_hull_meV_per_atom": 33, "magnetic_order": "ferromagnetic"}, "notes_on_the_results": {"notes": ["Within 1.5 eV of the Fermi level the density of states, per eV and atom and averaged over about 0.1 eV, is highest (2.12) at −0.45 eV. It stays above half of that from −0.83 to −0.23 eV. Within 1.5 eV of the Fermi level it is lowest (0.20) at +0.65 eV.", "The remaining notes are on the crystal's structure and ground state.", "Its Eu has a moment of about 6 μB, which marks it as trivalent, or nearly so. The real trivalent ion has no moment in its ground state, since its orbital moment, which is left out here, cancels its spin. r²SCAN also puts its one empty majority-spin 4f level at or just above the Fermi level, which closes any real gap or makes it far too narrow."]}, "run_times": {"this_property": ["Our DFT code, r²SCAN single point with density of states (24 atoms, 180 k-points, 1,188-point k-mesh for the density of states, spin-polarised): 2.5 min on 16 vCPUs (AMD EPYC)."]}}